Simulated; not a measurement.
{"formula": "Rb2TiO3", "space_group": "Cmcm", "property": "relaxed structure and formation energy", "method": {"name": "r²SCAN", "program": "dft", "known_error": "On oxides and halides in our tests, it missed measured formation enthalpies by 0.07 eV per atom and volumes by 1% on average. Its competing phases and elements may have used any of our builds. Put on one zero, their energies agreed within 0.13 meV per atom in nine of ten, but about one magnetic run in fifty ended in another state."}, "notes": ["A learned potential took the relaxation's first steps, and DFT finished it. No distortion of lower symmetry was looked for, except any that an order of spins or orbitals brings, so the crystal may be unstable against one.", "The hull is built from a list of measured and predicted phases of these elements, in the same method. Most of those were relaxed by a learned potential and then loosely by DFT, which in a few left the potential's cell as it was.", "In our tests the cohesive energies of 22 transition metals missed by 0.4 eV per atom on average, and a compound carries its elements' errors in proportion.", "A label such as O1 counts that element's sites, in the structure's order.", "The formation energy is relative to bcc Rb, ω-Ti (lower in r²SCAN than its usual form) and O₂ molecules.", "In a wide-gap oxide of Ti, V, Nb, Ta, Mo or W, the gap in r²SCAN is typically 0 to 15% below the measured edge of absorption, by our tests."], "structure": {"cell": {"a": 10.479, "b": 7.288, "c": 5.482}, "sites": [["Rb", "8g", 0.1618, 0.1496, 0.25], ["Ti", "4c", 0, 0.581, 0.25], ["O", "4c", 0, 0.8234, 0.25], ["O", "8e", 0.3795, 0, 0]], "relaxed_in": "r²SCAN", "before_relaxation": {"source": "a calculated one from the Open Quantum Materials Database", "space_group": "Cmcm", "cell": {"a": 10.45, "b": 7.305, "c": 5.494}, "sites": [["Rb", "8g", 0.1617, 0.1505, 0.25], ["Ti", "4c", 0, 0.5818, 0.25], ["O", "4c", 0, 0.8279, 0.25], ["O", "8e", 0.3774, 0, 0]]}}, "values": {"formation_energy_eV_per_atom": -2.622, "energy_above_hull_meV_per_atom": 0, "cohesive_energy_eV_per_atom": 5.07, "band_gap_eV": 4.03, "gap_is_direct": true, "least_direct_gap_eV": 4.03, "density_g_per_cm3": 4.23, "volume_Å3_per_atom": 17.44, "magnetic_order": "none", "dimensions_of_bonding": 3, "is_polar": false, "nearest_neighbours_Å": {"Ti–O": 1.77, "Rb–O": 2.88}, "neighbours": {"Rb": "7 O at 2.88 to 3.23 Å [1 more O at 3.76 Å]", "Ti": "5 O (1 at 1.77 and 4 at 1.95 Å) [TiO₅ square pyramid]", "O1": "1 Ti at 1.77 Å and 6 Rb (2 at 2.92 and 4 at 3.23 Å)", "O2": "2 Ti at 1.95 Å (100° apart) and 4 Rb (2 at 2.88 and 2 at 2.93 Å)"}, "shortest_distances_of_other_pairs_Å": {"Ti–Ti": 2.98, "Rb–Rb": 3.39, "Rb–Ti": 3.57}, "lowest_mixture_of_other_formulas": [{"formula": "Rb6Ti2O7", "space_group": "P2_1/c", "share_of_atoms": 0.625, "formation_energy_eV_per_atom": -2.392, "structure_is_from": "the Materials Project"}, {"formula": "Rb2Ti2O5", "space_group": "C2/m", "share_of_atoms": 0.375, "formation_energy_eV_per_atom": -2.904, "structure_is_by_analogy": true}], "energy_above_that_mixture_meV_per_atom": -38}, "notes_on_the_results": {"notes": ["Through its 5 O, Ti shares edges with 2 Ti. That count leaves out Rb.", "Another structure of this formula, one from the Materials Project in space group Cmce, lies 7 meV per atom above the crystal.", "The relaxed crystal is itself among the listed phases, one built by analogy with a form of K₂TiO₃.", "No moments survive from a start with parallel spins.", "The band gap is direct, at the zone-boundary point k = (1, 0, 0). The valence bands are as high at a point near k = (0.56, 0, 0), to within 0.01 eV. Here k is in the reciprocal axes of the conventional cell."]}, "run_times": {"relaxation_and_ground_state": ["The learned potential PET-MAD, first guess at the structure, which DFT may not use (12 atoms): 7 s on 4 vCPUs (AMD EPYC).", "r²SCAN single point, 2 runs (12 atoms): 18 s (75 k-points, spin-polarised) and 21 s (192 k-points) on 4 vCPUs (Intel Xeon).", "r²SCAN relaxation (12 atoms, 75 k-points, 5 steps): 16 s on 4 vCPUs (Intel Xeon).", "r²SCAN single point with band energies, 2 runs (12 atoms, 75 k-points): 13 s (bands at 11 k-points) and 27 s (bands at 71 k-points) on 4 vCPUs (Intel Xeon).", "Together these used 6.8 vCPU-minutes."]}}